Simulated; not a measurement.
{"material": "amorphous SiO₂/largely crystalline HfO₂ with an oxide layer of 50% B and 50% La", "family": "dipole layers between amorphous silica and largely crystalline hafnia", "design": {"dopant": "B", "codopant": "La", "share": 50}, "added_cations_1e14_per_cm2": {"B": 3.63, "La": 3.63}, "method": "Learned potentials made this structure. NEP89 quenched the two films, and PET-MAD relaxed them, and then, with every mass set to 25 u, melted the middle of the stack at 5000 K, held it at 3200 K for 4.5 ps, cooled it to 1400 K in 9 ps and then to 100 K, and relaxed it. r²SCAN at 500 eV (PAW, Γ point, dipole correction) then relaxed it for up to 12 steps, towards 0.12 eV/Å. Atoms tagged 0 stayed where the potentials put them, and those tagged 2 moved as one body. The undoped stacks' and crystalline oxides' values were calculated beforehand in the DFT code, with the same PAW files. A threshold shift is the vacuum step of a blank, which is the same stack with a layer of HfO₂, less this stack's.", "check_against_measurements": "This method missed its check: for six elements, differences between mean shifts were 0.32 V off, where 0.25 was allowed and predicting no change gives 0.44. That supports a large change's direction, and not its size. The other quantities are unchecked.", "limits": "There is no silicon channel, gate metal or fixed charge, and the layer was put at the interface by hand. The potentials have no explicit long-range electrostatics. PET-MAD's energies favour large dipoles more than r²SCAN's do, so it probably exaggerates differences between layers. The slab's free faces can set its gap. The melt's height is fixed by an assumed volume for each oxide, which the added thickness mostly repeats.", "note": "This is one small glass. Its step scatters from glass to glass by 0.6 to 1.2 V, depending on the layer, so only the mean of many is a prediction. A state's shares are as the DFT code divides it among the atoms, and another division would give other shares.", "zero_of_the_shifts": "The blank only adds HfO₂ to HfO₂, which should shift nothing, yet its vacuum step lies 0.26 ± 0.05 V from that of the stack with no layer, for an unknown cause. So the zero of these shifts is unsure by about that much, and those from the blank were mostly more negative than the measured ones.", "threshold_shift_of_all_cells_V": {"mean": -0.439, "standard_error": 0.071, "cells": 127, "mean_from_the_stack_with_no_layer": -0.179}, "r2SCAN": {"vacuum_step_hafnia_less_silica_eV": -2.255, "slab_gap_eV": 3.507, "highest_filled_state_shares": {"Si": 0.03, "O": 0.94, "Hf": 0.0, "La": 0.01, "B": 0.01}, "lowest_empty_state_shares": {"Si": 0.0, "O": 0.39, "Hf": 0.59, "La": 0.01, "B": 0.0}, "threshold_shift_V": 0.746, "largest_force_left_eV_per_angstrom": 0.108, "dopants": {"B": {"effective_coordination_number": 2.92, "oxygen_bond_angstrom": 1.364, "share_of_its_oxygens_on_Si": 0.18, "share_of_its_oxygens_on_Hf": 0.55}, "La": {"effective_coordination_number": 5.25, "oxygen_bond_angstrom": 2.428, "share_of_its_oxygens_on_Si": 0.38, "share_of_its_oxygens_on_Hf": 0.71}}, "Si_O_Si_bridges": 43, "oxygens_on_one_Si": 10, "O_O_bonds": 0}, "structure_from_the_learned_potentials": {"cell_angstrom": [10.5, 10.5, 29.0], "elements": "Si O O O O O O Si O Si O O Si O Si Si O O O O O O O Si O Si Si Si O Si O O Si O Si O O O Si Si O O O O O O Si Si O O O O O O Si Si O O O O O Si Si O O O O Si O Si O Si O Hf Hf O Hf Hf Hf O O Hf Hf O O Hf Hf O Hf O O O O O O O Hf O Hf Hf O O O Hf O O O O O O Hf O O Hf O O O Hf O O O Hf O O O Hf O Hf O O O O O O O Hf Hf O Hf Hf O O O O O La B O B B La O O O O La O O O O La O O B", "tags": "00010101010100010110011010101001110000010110100111100011001011001011111012222121222122121121212221111221221122111111122222211221112121211221211111111111111111111111", "positions_angstrom": [[4.192, 7.309, 6.194], [10.113, 2.678, 6.87], [5.676, 0.878, 5.072], [0.876, 5.214, 10.516], [7.445, 2.252, 6.577], [8.906, 8.548, 12.077], [2.158, 2.069, 6.348], [5.341, 7.934, 11.818], [2.629, 6.923, 5.966], [2.389, 7.318, 12.39], [1.363, 6.406, 8.294], [2.018, 7.482, 10.813], [7.486, 5.762, 8.528], [6.693, 7.176, 8.415], [5.198, 10.013, 5.891], [8.592, 0.274, 9.738], [8.448, 8.192, 6.327], [7.492, 5.214, 10.043], [10.07, 6.549, 12.428], [10.499, 6.681, 5.927], [5.989, 3.708, 5.204], [7.543, 8.348, 16.56], [1.928, 5.802, 12.926], [3.377, 1.341, 7.144], [0.028, 3.923, 12.631], [1.363, 6.176, 6.667], [0.385, 0.894, 11.456], [5.959, 2.256, 5.954], [3.969, 7.457, 12.54], [1.162, 3.162, 7.03], [6.44, 9.789, 6.912], [9.915, 1.418, 12.623], [0.925, 6.687, 9.828], [10.114, 0.047, 10.321], [8.837, 1.728, 7.174], [5.156, 6.067, 5.834], [8.263, 9.516, 8.73], [6.666, 4.734, 7.574], [5.213, 7.354, 9.032], [2.004, 9.955, 13.592], [4.788, 8.552, 5.288], [9.299, 9.469, 17.838], [4.945, 5.894, 9.787], [4.737, 2.256, 7.054], [7.617, 0.447, 10.978], [1.644, 3.34, 8.586], [6.424, 5.077, 5.98], [0.73, 1.541, 15.555], [2.903, 1.849, 19.195], [3.561, 2.921, 10.522], [1.37, 0.192, 14.864], [8.926, 6.031, 7.845], [8.643, 1.626, 8.782], [3.774, 10.405, 6.56], [5.002, 0.131, 13.127], [6.074, 5.331, 10.855], [4.245, 7.67, 7.791], [7.83, 5.786, 5.479], [5.129, 8.404, 10.268], [1.404, 4.589, 6.343], [10.031, 7.452, 10.203], [0.536, 5.273, 12.083], [8.938, 6.659, 6.334], [8.978, 0.225, 6.562], [1.712, 8.317, 13.522], [2.813, 1.052, 8.641], [1.513, 10.448, 12.156], [2.343, 2.312, 9.627], [1.211, 2.031, 10.708], [4.558, 2.775, 11.804], [4.159, 3.092, 13.35], [8.029, 9.513, 7.12], [4.299, 9.729, 20.268], [9.514, 1.426, 23.502], [4.266, 9.259, 22.4], [0.767, 7.82, 23.925], [6.015, 1.424, 23.502], [2.605, 5.365, 19.802], [9.514, 6.675, 23.5], [7.57, 2.719, 13.683], [2.516, 8.143, 22.108], [7.764, 9.262, 22.404], [2.516, 6.672, 23.498], [2.765, 9.482, 17.969], [0.762, 5.38, 23.867], [0.765, 4.009, 22.399], [0.902, 2.729, 18.707], [7.76, 5.382, 23.874], [2.502, 10.485, 19.645], [5.619, 4.706, 15.089], [7.766, 2.574, 23.928], [9.632, 5.952, 17.4], [6.015, 2.895, 22.112], [2.504, 6.634, 16.228], [7.766, 7.823, 23.928], [4.264, 7.82, 23.926], [7.764, 4.012, 22.402], [5.917, 0.712, 14.313], [7.527, 2.836, 18.518], [6.158, 10.487, 19.748], [7.734, 9.309, 20.332], [2.515, 2.892, 22.107], [4.263, 2.571, 23.926], [3.448, 7.689, 17.585], [7.76, 0.133, 23.876], [9.503, 0.173, 21.917], [4.25, 4.209, 20.253], [3.595, 10.125, 13.691], [0.768, 2.571, 23.926], [2.511, 0.168, 21.916], [9.443, 3.157, 14.086], [0.819, 4.379, 20.162], [5.326, 7.714, 16.783], [4.26, 3.016, 18.235], [5.904, 4.346, 18.18], [4.284, 6.563, 19.138], [10.117, 7.208, 19.811], [0.766, 9.259, 22.4], [9.514, 8.147, 22.112], [6.01, 0.172, 21.916], [0.762, 0.13, 23.869], [4.265, 4.01, 22.399], [2.512, 5.418, 21.915], [5.697, 1.824, 19.029], [6.085, 9.613, 17.995], [6.015, 6.672, 23.501], [6.009, 5.421, 21.914], [5.973, 5.564, 19.789], [1.862, 7.168, 19.095], [9.072, 4.958, 14.942], [4.266, 0.129, 23.872], [2.5, 4.193, 18.136], [6.016, 8.145, 22.113], [4.287, 2.685, 16.31], [9.503, 5.422, 21.915], [9.432, 10.214, 19.645], [9.284, 5.488, 19.277], [9.515, 2.896, 22.112], [2.515, 1.423, 23.499], [6.056, 2.729, 14.961], [4.265, 5.378, 23.871], [9.5, 3.454, 18.462], [7.64, 4.18, 20.18], [9.632, 1.527, 15.301], [7.275, 2.876, 16.546], [8.158, 10.464, 13.083], [9.612, 7.576, 11.551], [1.101, 1.618, 17.111], [6.308, 8.601, 17.146], [8.873, 8.853, 16.7], [0.186, 6.646, 15.385], [6.271, 6.596, 11.897], [8.068, 1.118, 19.353], [0.868, 9.117, 20.15], [0.522, 1.059, 19.73], [7.281, 5.687, 16.323], [1.179, 2.994, 14.918], [9.642, 8.585, 15.632], [4.935, 1.175, 11.881], [5.708, 3.903, 11.469], [3.178, 4.381, 14.992], [5.822, 9.252, 12.647], [7.492, 6.434, 18.923], [0.776, 7.795, 19.65]]}, "structure_after_r2SCAN": {"cell_angstrom": [10.5, 10.5, 29.0], "elements": "Si O O O O O O Si O Si O O Si O Si Si O O O O O O O Si O Si Si Si O Si O O Si O Si O O O Si Si O O O O O O Si Si O O O O O O Si Si O O O O O Si Si O O O O Si O Si O Si O Hf Hf O Hf Hf Hf O O Hf Hf O O Hf Hf O Hf O O O O O O O Hf O Hf Hf O O O Hf O O O O O O Hf O O Hf O O O Hf O O O Hf O O O Hf O Hf O O O O O O O Hf Hf O Hf Hf O O O O O La B O B B La O O O O La O O O O La O O B", "tags": "00010101010100010110011010101001110000010110100111100011001011001011111012222121222122121121212221111221221122111111122222211221112121211221211111111111111111111111", "positions_angstrom": [[4.192, 7.309, 6.194], [10.113, 2.678, 6.87], [5.676, 0.878, 5.072], [0.756, 5.126, 10.447], [7.445, 2.252, 6.577], [8.903, 8.474, 12.079], [2.158, 2.069, 6.348], [5.319, 7.784, 11.814], [2.629, 6.923, 5.966], [2.401, 7.116, 12.355], [1.363, 6.406, 8.294], [2.056, 7.315, 10.788], [7.486, 5.762, 8.528], [6.693, 7.176, 8.415], [5.198, 10.013, 5.891], [8.576, 0.272, 9.718], [8.448, 8.192, 6.327], [7.513, 5.17, 10.026], [10.029, 6.45, 12.399], [10.499, 6.681, 5.927], [5.989, 3.708, 5.204], [7.291, 7.981, 16.391], [1.886, 5.607, 12.845], [3.377, 1.341, 7.144], [-0.067, 3.853, 12.63], [1.363, 6.176, 6.667], [0.363, 0.816, 11.378], [5.959, 2.256, 5.954], [3.974, 7.249, 12.546], [1.162, 3.162, 7.03], [6.44, 9.789, 6.912], [9.867, 1.341, 12.52], [0.907, 6.62, 9.811], [10.118, 0.033, 10.201], [8.837, 1.728, 7.174], [5.156, 6.067, 5.834], [8.263, 9.516, 8.73], [6.666, 4.734, 7.574], [5.213, 7.354, 9.032], [1.912, 9.753, 13.45], [4.788, 8.552, 5.288], [9.028, 9.019, 17.733], [4.966, 5.86, 9.764], [4.737, 2.256, 7.054], [7.62, 0.404, 10.973], [1.644, 3.34, 8.586], [6.424, 5.077, 5.98], [0.444, 1.187, 15.404], [2.595, 1.346, 18.989], [3.581, 2.896, 10.465], [1.204, -0.082, 14.716], [8.926, 6.031, 7.845], [8.643, 1.626, 8.782], [3.774, 10.405, 6.56], [4.93, -0.021, 13.006], [6.083, 5.245, 10.813], [4.245, 7.67, 7.791], [7.83, 5.786, 5.479], [5.083, 8.346, 10.3], [1.404, 4.589, 6.343], [10.052, 7.434, 10.206], [0.46, 5.162, 12.016], [8.938, 6.659, 6.334], [8.978, 0.225, 6.562], [1.689, 8.118, 13.442], [2.813, 1.052, 8.641], [1.392, 10.249, 12.036], [2.336, 2.296, 9.613], [1.265, 1.975, 10.749], [4.593, 2.645, 11.701], [4.143, 2.883, 13.247], [8.029, 9.513, 7.12], [3.972, 9.226, 20.085], [9.169, 0.898, 23.326], [3.921, 8.732, 22.224], [0.423, 7.293, 23.749], [5.67, 0.896, 23.326], [2.284, 4.892, 19.624], [9.169, 6.148, 23.324], [7.399, 2.539, 13.548], [2.171, 7.615, 21.932], [7.419, 8.734, 22.228], [2.171, 6.144, 23.322], [2.476, 9.033, 17.77], [0.417, 4.852, 23.691], [0.42, 3.481, 22.223], [0.592, 2.254, 18.571], [7.415, 4.854, 23.698], [2.178, 9.998, 19.454], [5.348, 4.458, 15.047], [7.421, 2.047, 23.752], [9.433, 5.575, 17.329], [5.671, 2.367, 21.936], [2.302, 6.197, 16.085], [7.422, 7.296, 23.752], [3.92, 7.293, 23.75], [7.419, 3.484, 22.226], [5.785, 0.514, 14.253], [7.212, 2.393, 18.356], [5.831, 10.027, 19.57], [7.396, 8.835, 20.161], [2.17, 2.364, 21.931], [3.918, 2.043, 23.75], [3.213, 7.252, 17.448], [7.415, -0.395, 23.7], [9.158, -0.355, 21.741], [3.91, 3.724, 20.085], [3.49, 10.018, 13.51], [0.423, 2.043, 23.75], [2.166, -0.36, 21.74], [9.289, 2.931, 13.946], [0.525, 3.855, 20.027], [5.104, 7.263, 16.655], [3.949, 2.552, 18.063], [5.583, 3.874, 18.042], [3.999, 6.077, 18.987], [9.991, 6.574, 19.817], [0.421, 8.731, 22.224], [9.169, 7.619, 21.936], [5.666, -0.356, 21.74], [0.417, -0.398, 23.693], [3.92, 3.482, 22.223], [2.167, 4.89, 21.739], [5.389, 1.353, 18.832], [5.787, 9.226, 17.79], [5.67, 6.145, 23.325], [5.664, 4.893, 21.738], [5.671, 5.078, 19.627], [1.634, 6.742, 18.906], [8.867, 4.711, 14.829], [3.921, -0.398, 23.696], [2.179, 3.724, 17.976], [5.671, 7.618, 21.937], [4.048, 2.331, 16.134], [9.158, 4.894, 21.739], [9.106, 9.789, 19.521], [9.018, 4.996, 19.141], [9.17, 2.369, 21.936], [2.17, 0.895, 23.323], [5.865, 2.502, 14.807], [3.92, 4.851, 23.695], [9.195, 3.002, 18.331], [7.306, 3.673, 20.037], [9.357, 1.16, 15.072], [7.081, 2.6, 16.396], [8.101, 10.333, 13.079], [9.61, 7.514, 11.535], [0.711, 1.156, 16.978], [6.05, 8.199, 16.972], [8.618, 8.477, 16.561], [-0.03, 6.336, 15.256], [6.287, 6.48, 11.896], [7.742, 0.658, 19.187], [0.544, 8.631, 19.963], [0.217, 0.599, 19.614], [7.046, 5.381, 16.201], [0.897, 2.674, 14.866], [9.406, 8.27, 15.497], [4.938, 1.032, 11.76], [5.725, 3.804, 11.414], [2.952, 4.056, 14.879], [5.787, 9.104, 12.633], [7.216, 5.943, 18.794], [0.54, 7.297, 19.511]]}, "run_times": ["melt and quench of 2 cells with the learned potential PET-MAD, 64 runs (164 atoms): 2,577 to 6,967 s each on 4 vCPUs (AMD EPYC, Intel Xeon).", "r²SCAN relaxation, 128 runs (164 atoms): 108 to 1,309 s each on 16 vCPUs (AMD EPYC, Intel Xeon).", "HSE06 single point, 4 runs (164 atoms): 462 to 639 s each on 16 vCPUs (AMD EPYC)."]}